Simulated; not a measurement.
{"formula": "RbAg2Hg2F7", "space_group": "Immm", "property": "electric field gradients and quadrupole couplings", "method": {"name": "r²SCAN", "program": "dft", "known_error": "These runs use's own PAW data, which differ from the ground state's."}, "notes": ["The gradients are for atoms at rest. Vzz is the tensor's principal value of largest size. A coupling is the size of eQVzz/h, for the isotope's tabulated quadrupole moment Q (Stone, IAEA, INDC(NDS)-0833, 2021). A site's number counts its element's sites in the structure's order.", "Spin–orbit coupling is left out, which can move the gradients at and beside Hg. In our tests it moved some heavy elements' by next to nothing, and Bi's in Bi₂Se₃ by over half.", "We haven't compared a gradient at Hg with measurement, so the known error doesn't cover it.", "The remaining notes are on the crystal's structure and ground state.", "r²SCAN puts Cu's and Ag's filled d levels too high, so such a compound's gap is typically 1 to 2 eV too narrow, and can close."], "values": {"sites": {"Rb": {"Vzz_1e21_V_per_m2": 3.51, "asymmetry": 0.44, "isotope": "87Rb", "quadrupole_coupling_size_MHz": 11.3, "highest_NQR_line_MHz": 5.86}, "Ag": {"Vzz_1e21_V_per_m2": 2.36, "asymmetry": 0.59}, "Hg": {"Vzz_1e21_V_per_m2": 10.6, "asymmetry": 0.46, "Vzz_axis": "along b (towards a neighbouring F)", "isotope": "201Hg", "quadrupole_coupling_size_MHz": 99.3, "highest_NQR_line_MHz": 51.3}, "F1": {"Vzz_1e21_V_per_m2": 12.8, "asymmetry": 0.06}, "F2": {"Vzz_1e21_V_per_m2": 0.81, "asymmetry": 0.58}, "F3": {"Vzz_1e21_V_per_m2": 7.79, "asymmetry": 0.75}, "F4": {"Vzz_1e21_V_per_m2": 14.3, "asymmetry": 0.11}}}, "structure": {"cell": {"a": 4.469, "b": 4.785, "c": 19.537}, "sites": [["Rb", "2a", 0, 0, 0], ["Ag", "4j", 0.5, 0, 0.2257], ["Hg", "4i", 0, 0, 0.3853], ["F", "2c", 0.5, 0.5, 0], ["F", "4i", 0, 0, 0.2652], ["F", "4j", 0.5, 0, 0.1017], ["F", "4j", 0.5, 0, 0.3793]], "relaxed_in": "r²SCAN", "starting_structure": "a calculated one from the Alexandria database"}, "ground_state": {"method": "r²SCAN", "program": "dft", "energy_above_hull_meV_per_atom": 55, "magnetic_order": "none"}, "run_times": {"this_property": ["r²SCAN single point with electric field gradients (12 atoms, 240 k-points): 25 s on 4 vCPUs (Intel Xeon)."]}}